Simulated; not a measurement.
{"formula": "TiCoPtGa", "space_group": "F-43m", "property": "optical response and colour of a metal", "method": {"name": "r²SCAN", "program": "dft", "known_error": "In our tests on 21 metals, its reflectance near 633 nm missed the measured one by 4 percentage points in the median, but by 19 to 28 in copper, TiN and AuAl₂, and in an earlier test by 38 in VN."}, "notes": ["The spectrum is that of independent particles, without local fields or spin–orbit coupling. The free electrons' damping isn't calculated, but taken as 0.1 eV. The transitions between bands are smeared by 0.1 eV, and their lifetimes, which would smooth peaks and dips, are left out.", "A reflectance is a flat surface's at normal incidence, and the colour is that of its mirror reflection in daylight. They and ε are means over polarisations. The film is free-standing and has that mean ε, and the sunlight is AM1.5G. The sphere is far smaller than the wavelength, and a value for a range is a mean over photon energy. The dip is the lowest clear local minimum from 390 to 750 nm, and its place is only rough.", "These are the figures of the magnetic order that is given, and can change much with that order. The plasma energy and colour can be far off if the moments are false.", "The lowest plasmon is taken as the first energy at which ε₁ rises through zero with an ε₂ under 2, or under 5 if that zero is sharp. The strongest peak of energy loss can lie far higher. Over 8 eV ε₁ often grazes zero, so the plasmon can be many eV wide, and another zero could have counted. Its energy hasn't been tested against measurement.", "The remaining notes are on the crystal's structure and ground state.", "r²SCAN can give a metal moments that are too large, or that the real one lacks, and can choose the wrong order."], "caution": "The crystal's structure or ground state is in some doubt; see the notes after the results.", "values": {"unscreened_plasma_energy_of_free_electrons_eV": 1.76, "lowest_plasmon_eV": 15.03, "interband_onset_eV": 0.84, "reflectance_percent": {"450 nm": 50, "550 nm": 54, "633 nm": 50, "650 nm": 49}, "permittivity_at_633_nm": {"ε1": 23, "ε2": 19}, "dip_in_reflectance": {"wavelength_nm": 460, "reflectance_percent": 48}, "interband_ε2": {"0.5 eV": 0.02, "0.75 eV": 0.23, "1 eV": 11, "1.25 eV": 27, "1.5 eV": 17, "2 eV": 20, "3 eV": 22, "5 eV": 10}, "colour_CIELAB": {"L*": 78, "a*": -3, "b*": 3, "C*": 4}, "sunlight_absorbed_by_an_opaque_piece_percent": 50, "daylight_through_a_10_nm_film_percent": 16, "absorption_of_a_small_sphere_in_water_um2_per_um3": {"400 to 700 nm": 7.4, "700 to 1350 nm": 2.6}, "mean_interband_ε2_from_800_to_2500_nm": 12}, "structure": {"cell": {"a": 6.072}, "sites": [["Ti", "4a", 0, 0, 0], ["Co", "4c", 0.25, 0.25, 0.25], ["Pt", "4d", 0.75, 0.75, 0.75], ["Ga", "4b", 0.5, 0.5, 0.5]], "relaxed_in": "r²SCAN", "starting_structure": "a calculated one from the Alexandria database"}, "ground_state": {"method": "r²SCAN", "program": "dft", "energy_above_hull_meV_per_atom": 0, "magnetic_order": "ferromagnetic", "kind_of_order_is_decided_in_this_method": false}, "notes_on_the_results": {"notes": ["The mean ε₁ first rises through zero at 0.32 eV, but with an ε₂ of 8.3 that is too damped to count as a plasmon. The lowest zero that is sharp, or has little loss, is the plasmon at 15.03 eV.", "Up to 8 eV, the mean ε₂ of the transitions between bands has local peaks of 28 at 1.3 eV, 28 at 2.3 eV, 25 at 3.2 eV and 11 at 6.0 eV. It first reaches 1 at 0.84 eV. A clear window, in which it stays under 1 just above the plasmon, is looked for only where the plasmon lies under 5 eV.", "Between 0.5 and 5 eV, a small sphere of it in water absorbs with its most prominent peak at 4.72 eV, where its cross-section for each volume is 52 μm² per μm³ and ε is −1.1 + 9.1i. The sphere's plasmon needs ε₁ near −3.5 and a small ε₂.", "The remaining notes are on the crystal's structure and ground state.", "The magnetic order is undecided, since the lowest states are too close to rank with confidence."]}, "run_times": {"this_property": ["r²SCAN single point with independent-particle optics (4 atoms, 16×16×16 k-mesh, 66 bands, k·p interpolation between the k-points, spin-polarised): 51 s on 4 vCPUs (AMD EPYC)."]}}